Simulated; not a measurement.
{"formula": "La2CuRuO6", "space_group": "P-1", "property": "magnetic ground state among collinear orders", "method": {"name": "r²SCAN+U (U = 3 eV on Cu)", "program": "dft", "known_error": "It can choose the wrong order, or give one to a crystal that really has none, and on three antiferromagnets of divalent Cu in our tests, r²SCAN with a U made the strongest coupling 1.3 to 1.9 times the measured one. Its competing phases and elements may have used one too. Put on one zero, their energies agreed within 0.13 meV per atom in nine of ten, but about one magnetic run in fifty ended in another state."}, "notes": ["The moments are spins alone, and a site's is that within a sphere whose radius is about 0.4 of its atom's shortest bond. That holds only a third to three quarters of a 4d or 5d ion's spin.", "A label such as O2 counts that element's sites, in the structure's order.", "Where Cu is beyond divalent, the gap and the moments can be false: r²SCAN with a U gave both to LaCuO₃, whose films are paramagnetic metals (Wang et al., arXiv:2504.07369, 2025)."], "caution": "Some of these results are doubtful; see the notes after them.", "values": {"magnetic_order": "antiferromagnetic", "kind_of_order_is_decided_in_this_method": true, "net_moment_μB_per_formula_unit": 0.0, "site_moments_μB": {"Cu": [0.59, -0.59], "Ru": [1.16, -1.16], "O2": [0.04, -0.04], "O3": [0.07, -0.07], "O1": [0.11, -0.11]}, "list_of_orders": [{"order": "parallel spins", "energy_meV_per_magnetic_atom": 0}, {"order": "spins opposed in none of the Cu–Ru pairs at 3.88 Å, all at 4.17 Å and none of the Cu–Cu pairs at 5.40 Å", "energy_meV_per_magnetic_atom": 2.7}, {"order": "the ground state's order (spins opposed in half of the Cu–Ru pairs at 3.88 Å, all at 4.17 Å and all of the Cu–Cu pairs at 5.40 Å)", "energy_meV_per_magnetic_atom": 4.0}, {"order": "Cu opposed to Ru (spins opposed in all of the Cu–Ru pairs at 3.88 Å, all at 4.17 Å and none of the Cu–Cu pairs at 5.40 Å)", "energy_meV_per_magnetic_atom": 38}]}, "structure": {"cell": {"a": 5.396, "b": 5.53, "c": 5.633, "alpha": 119.3, "beta": 116.95, "gamma": 90.16}, "sites": [["La", "2i", 0.2485, 0.7403, 0.5009], ["Cu", "1a", 0, 0, 0], ["Ru", "1e", 0.5, 0.5, 0], ["O", "2i", 0.1786, 0.6809, 0.8906], ["O", "2i", 0.2669, 0.1769, 0.5336], ["O", "2i", 0.3212, 0.2922, 0.1065]], "relaxed_in": "r²SCAN+U (U = 3 eV on Cu)", "starting_structure": "a calculated one from the Alexandria database"}, "ground_state": {"method": "r²SCAN+U", "program": "dft", "energy_above_hull_meV_per_atom": 34}, "notes_on_the_results": {"notes": ["By their coarse meshes of k-points, the list's energies can be several meV off.", "The crystal's relaxation began in space group C2/m with 10 atoms in the primitive cell, and didn't keep that symmetry.", "Spins are opposed in half of the Cu–Ru pairs at 3.86 Å and in all at 4.19 Å. The spins form alternating (110) layers, 2.9 Å apart. The pairs that O bridges at over 140° are Cu–O–Ru at 3.86 Å (152 to 153°), half opposed; and Cu–O–Ru at 4.19 Å (153°), all opposed.", "This is the lowest state found from 11 collinear starts. The list's distances and energies, per Cu or Ru atom, are from rougher runs with fewer k-points, on the structure relaxed from parallel spins. With the two compared states relaxed and with the full k-points, this state lies 10.1 meV per Cu or Ru atom below parallel spins. The list leaves out further states, from +6.5 up. In the list, the states at 0, +2.7 and +38 are metals.", "This order ends lower than in the list, after a relaxation that strains the crystal by up to 1.9% and shifts atoms by up to 0.12 Å.", "The electrons with a U may settle in several states, and this is the lowest that a search found in this cell.", "The crystal has moments on Ru, which has no U, and in our tests on such compounds the gap in r²SCAN+U was typically a third of HSE06's.", "The ground state leaves out spin–orbit coupling, which is strong on Ru, and can change or remove the moments, and with them the order and any gap."]}}